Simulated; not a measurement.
{"formula": "Ca2SnO4", "space_group": "P4_2/ncm", "property": "phonon spectrum", "method": {"name": "harmonic phonons by finite displacements in r²SCAN", "program": "Our DFT code for the forces and phonopy 4.13 for the interpolation, with our own scripts for the force constants and sums", "known_error": "In our tests of r²SCAN, 11 of 136 crystals with a measured structure had an imaginary mode, and in 7 crystals whose lowest mode was at 20i to 73i cm⁻¹, VASP's lay within 9 cm⁻¹ of it."}, "notes": ["The force constants are from frozen waves at 6 distinct wavevectors, on a superlattice that is at least 11 Å across.", "The LO–TO splitting is from Born charges and ε∞ found by perturbation theory in our DFT code with r²SCAN.", "The zone's boundary is listed only where a wave doubles the cell.", "The dispersion's lines are in the reciprocal axes of the conventional cell, and run from Γ up to the wave that doubles the primitive cell. A point with * is interpolated, which is least sure for the lowest branches, and can make a real mode imaginary. At ζ = 0 the longitudinal modes have their shift for that direction.", "A negative frequency is an imaginary one.", "The values leave out spin–orbit coupling.", "The remaining notes are on the crystal's structure and ground state.", "The gap in r²SCAN is typically 20 to 30% too narrow, by our tests."], "caution": "Some of these results are doubtful; see the notes after them.", "structure": {"origin_choice": 2, "cell": {"a": 5.722, "c": 11.599}, "sites": [["Ca", "8i", 0.0247, 0.0247, 0.1494], ["Sn", "4c", 0, 0, 0.5], ["O", "4a", 0.75, 0.25, 0], ["O", "4e", 0.25, 0.25, 0.4542], ["O", "8i", 0.0641, 0.0641, 0.6698]], "relaxed_in": "r²SCAN", "starting_structure": "a guess, made by putting other elements into another crystal's structure, and relaxing or resizing it with learned potentials"}, "values": {"has_imaginary_modes": true, "most_imaginary_frequency_cm-1": -124, "most_imaginary_at": "Z", "highest_frequency_cm-1": 783, "optical_frequencies_at_gamma_cm-1": [-124, -124, -36, 79, 79, 126, 131, 143, 143, 147, 152, 152, 154, 158, 158, 174, 176, 188, 189, 189, 193, 193, 196, 207, 212, 215, 215, 218, 231, 232, 234, 234, 234, 248, 248, 253, 258, 264, 272, 279, 281, 281, 289, 290, 297, 297, 297, 297, 311, 311, 320, 321, 321, 348, 353, 353, 381, 384, 387, 393, 393, 395, 429, 434, 435, 518, 518, 551, 551, 582, 582, 593, 593, 593, 601, 634, 689, 727, 727, 773, 773], "frequencies_at_zone_boundary_cm-1": {"Z": [-124, -124, 52, 52, 52, 52, 75, 75, 92, 92, 148, 148, 148, 148, 160, 160, 166, 166, 174, 174, 181, 181, 190, 190, 204, 204, 207, 207, 211, 211, 223, 223, 227, 227, 246, 246, 257, 257, 259, 259, 269, 269, 281, 281, 286, 286, 292, 292, 302, 302, 303, 303, 309, 309, 318, 318, 353, 353, 386, 386, 389, 389, 399, 399, 425, 425, 434, 434, 514, 514, 550, 550, 584, 584, 593, 593, 615, 615, 704, 704, 727, 727, 773, 773], "M": [-26, -26, 86, 86, 111, 111, 126, 126, 128, 128, 129, 129, 140, 140, 142, 142, 158, 158, 166, 166, 171, 171, 178, 178, 179, 179, 187, 187, 217, 217, 224, 224, 231, 231, 234, 234, 248, 248, 255, 255, 275, 275, 277, 277, 294, 294, 303, 303, 308, 308, 317, 317, 331, 331, 337, 337, 339, 339, 363, 363, 418, 418, 425, 425, 432, 432, 438, 438, 541, 541, 564, 564, 588, 588, 593, 593, 600, 600, 680, 680, 727, 727, 779, 779], "A": [9, 9, 86, 86, 111, 111, 116, 116, 120, 120, 143, 143, 143, 143, 152, 152, 155, 155, 157, 157, 163, 163, 176, 176, 179, 179, 188, 188, 214, 214, 224, 224, 245, 245, 246, 246, 247, 247, 258, 258, 279, 279, 282, 282, 290, 290, 294, 294, 303, 303, 310, 310, 318, 318, 326, 326, 360, 360, 373, 373, 408, 408, 429, 429, 440, 440, 444, 444, 529, 529, 554, 554, 592, 592, 596, 596, 606, 606, 680, 680, 727, 727, 779, 779], "X": [65, 65, 73, 73, 94, 94, 102, 102, 120, 120, 129, 129, 135, 135, 138, 138, 155, 155, 163, 163, 173, 173, 185, 185, 194, 194, 195, 195, 202, 202, 218, 218, 239, 239, 249, 249, 251, 251, 258, 258, 266, 266, 274, 274, 283, 283, 303, 303, 306, 306, 329, 329, 329, 329, 338, 338, 352, 352, 353, 353, 399, 399, 400, 400, 437, 437, 447, 447, 551, 551, 558, 558, 589, 589, 599, 599, 602, 602, 610, 610, 771, 771, 774, 774], "R": [67, 67, 67, 67, 98, 98, 98, 98, 123, 123, 123, 123, 144, 144, 144, 144, 159, 159, 159, 159, 173, 173, 173, 173, 201, 201, 201, 201, 211, 211, 211, 211, 236, 236, 236, 236, 259, 259, 259, 259, 269, 269, 269, 269, 293, 293, 293, 293, 316, 316, 316, 316, 336, 336, 336, 336, 352, 352, 352, 352, 403, 403, 403, 403, 442, 442, 442, 442, 546, 546, 546, 546, 598, 598, 598, 598, 608, 608, 608, 608, 772, 772, 772, 772]}, "dispersion_cm-1": {"(ζ, 0, 0)": {"ζ = 0": [-124, -124, -36, 0, 0, 0, 79, 80, 126, 131, 143, 143, 147, 152, 152, 154, 158, 174, 176, 178, 188, 189, 189, 193, 196, 197, 207, 212, 215, 218, 221, 231, 232, 234, 234, 234, 248, 248, 253, 258, 264, 272, 279, 281, 288, 289, 290, 297, 297, 297, 311, 311, 320, 321, 321, 348, 353, 353, 381, 384, 387, 393, 393, 395, 429, 433, 435, 461, 518, 518, 551, 551, 582, 582, 593, 593, 601, 624, 634, 689, 727, 773, 773, 773], "ζ = 1/4*": [-74, -74, 35, 54, 58, 91, 91, 99, 100, 116, 132, 136, 140, 147, 151, 153, 163, 166, 167, 167, 169, 182, 185, 186, 192, 195, 198, 203, 209, 215, 225, 231, 231, 233, 247, 248, 252, 254, 255, 261, 263, 270, 272, 277, 283, 289, 291, 294, 301, 311, 316, 318, 325, 333, 334, 337, 352, 355, 360, 364, 391, 395, 404, 404, 433, 436, 437, 458, 528, 532, 567, 569, 577, 579, 589, 592, 592, 620, 623, 652, 755, 773, 773, 774], "ζ = 1/2": [65, 65, 73, 73, 94, 94, 102, 102, 120, 120, 129, 129, 135, 135, 138, 138, 155, 155, 163, 163, 173, 173, 185, 185, 194, 194, 195, 195, 202, 202, 218, 218, 239, 239, 249, 249, 251, 251, 258, 258, 266, 266, 274, 274, 283, 283, 303, 303, 306, 306, 329, 329, 329, 329, 338, 338, 352, 352, 353, 353, 399, 399, 400, 400, 437, 437, 447, 447, 551, 551, 558, 558, 589, 589, 599, 599, 602, 602, 610, 610, 771, 771, 774, 774]}, "(ζ, ζ, 0)": {"ζ = 0": [-124, -124, -36, 0, 0, 0, 79, 80, 126, 131, 143, 143, 147, 152, 152, 154, 158, 174, 176, 178, 188, 189, 189, 193, 196, 197, 207, 212, 215, 218, 221, 231, 232, 234, 234, 234, 248, 248, 253, 258, 264, 272, 279, 281, 288, 289, 290, 297, 297, 297, 311, 311, 320, 321, 321, 348, 353, 353, 381, 384, 387, 393, 393, 395, 429, 433, 435, 461, 518, 518, 551, 551, 582, 582, 593, 593, 601, 624, 634, 689, 727, 773, 773, 773], "ζ = 1/4*": [14, 64, 68, 69, 73, 84, 104, 107, 118, 127, 128, 132, 134, 143, 143, 148, 163, 163, 164, 167, 170, 174, 176, 181, 184, 189, 189, 198, 202, 212, 221, 223, 227, 237, 240, 242, 247, 253, 258, 268, 269, 273, 281, 288, 289, 291, 294, 300, 306, 308, 309, 316, 325, 326, 340, 346, 349, 351, 358, 365, 392, 401, 401, 419, 432, 433, 441, 452, 529, 546, 566, 567, 585, 587, 591, 593, 594, 602, 616, 685, 726, 765, 777, 783], "ζ = 1/2": [-26, -26, 86, 86, 111, 111, 126, 126, 128, 128, 129, 129, 140, 140, 142, 142, 158, 158, 166, 166, 171, 171, 178, 178, 179, 179, 187, 187, 217, 217, 224, 224, 231, 231, 234, 234, 248, 248, 255, 255, 275, 275, 277, 277, 294, 294, 303, 303, 308, 308, 317, 317, 331, 331, 337, 337, 339, 339, 363, 363, 418, 418, 425, 425, 432, 432, 438, 438, 541, 541, 564, 564, 588, 588, 593, 593, 600, 600, 680, 680, 727, 727, 779, 779]}, "(0, 0, ζ)": {"ζ = 0": [-124, -124, -36, 0, 0, 0, 79, 79, 126, 131, 143, 143, 147, 152, 152, 154, 158, 158, 176, 177, 188, 189, 189, 193, 193, 196, 212, 215, 215, 218, 231, 232, 234, 234, 234, 248, 248, 249, 253, 258, 264, 272, 279, 281, 281, 290, 292, 297, 297, 297, 297, 311, 311, 320, 321, 321, 353, 353, 381, 384, 387, 393, 393, 395, 420, 429, 433, 436, 518, 518, 551, 551, 582, 582, 593, 593, 601, 634, 689, 714, 727, 727, 773, 773], "ζ = 1/4*": [-124, -124, 24, 27, 27, 48, 71, 71, 112, 121, 142, 145, 145, 158, 158, 159, 159, 161, 163, 183, 185, 185, 192, 193, 193, 201, 211, 212, 214, 214, 227, 227, 229, 230, 240, 249, 253, 253, 255, 261, 263, 277, 277, 281, 281, 291, 293, 293, 293, 301, 301, 310, 310, 315, 320, 320, 353, 353, 384, 385, 387, 393, 396, 396, 422, 428, 434, 435, 516, 516, 551, 551, 583, 583, 593, 593, 605, 628, 694, 711, 727, 727, 773, 773], "ζ = 5/12*": [-124, -124, 44, 44, 59, 59, 61, 78, 89, 104, 145, 147, 147, 152, 160, 160, 165, 165, 171, 177, 182, 182, 191, 191, 201, 205, 207, 208, 212, 212, 224, 224, 227, 227, 245, 247, 256, 256, 258, 260, 267, 272, 281, 281, 284, 288, 292, 292, 298, 303, 303, 306, 309, 309, 319, 319, 353, 353, 385, 386, 387, 391, 398, 398, 424, 426, 434, 435, 514, 514, 550, 550, 584, 584, 593, 593, 611, 619, 701, 707, 727, 727, 773, 773], "ζ = 1/2": [-124, -124, 52, 52, 52, 52, 75, 75, 92, 92, 148, 148, 148, 148, 160, 160, 166, 166, 174, 174, 181, 181, 190, 190, 204, 204, 207, 207, 211, 211, 223, 223, 227, 227, 246, 246, 257, 257, 259, 259, 269, 269, 281, 281, 286, 286, 292, 292, 302, 302, 303, 303, 309, 309, 318, 318, 353, 353, 386, 386, 389, 389, 399, 399, 425, 425, 434, 434, 514, 514, 550, 550, 584, 584, 593, 593, 615, 615, 704, 704, 727, 727, 773, 773]}}, "density_of_states": {"bin_width_cm-1": 40, "percent_of_modes": [1, 3, 6, 10, 12, 8, 11, 11, 8, 3, 6, 2, 0, 3, 6, 3, 1, 0, 1, 3], "percent_imaginary": 0.8}, "mean_frequency_cm-1": null, "zero_point_energy_meV_per_atom": null, "vibrational_entropy_J_per_K_mol_atoms": null, "isochoric_heat_capacity_J_per_K_mol_atoms": null}, "ground_state": {"method": "r²SCAN", "program": "our DFT code", "energy_above_hull_meV_per_atom": 74, "magnetic_order": "none"}, "notes_on_the_results": {"notes": ["There are imaginary modes at 3 of the 6 wavevectors that were calculated. The lowest calculated mode is 124i cm⁻¹ at Z. It has 98% of its kinetic energy on O, and moves the atoms mostly perpendicular to c. O moves furthest. So the crystal would distort at 0 K, unless zero-point motion prevents it. Heat can make such a structure stable, which harmonic phonons can't show.", "The optical frequencies at Γ are without the shift of the longitudinal modes, which takes none above the highest.", "The sums over the modes don't count as values, since they need every mode to be real. With every imaginary mode, which is 0.8% of all, taken as a real one of the same size, the sums over the zone give a mean frequency of 314 cm⁻¹, a zero-point energy of 58.5 meV per atom, and at 298 K an entropy of 22.0 and a heat capacity of 20.1 J/(K·mol of atoms). The lowest gap in the spectrum runs from 461 to 514 cm⁻¹.", "The remaining notes are on the crystal's structure and ground state.", "The crystal lies 74 meV per atom above another structure of this formula, a measured one (COD 1529022) in space group Pbam."]}, "run_times": {"this_property": ["Our DFT code, r²SCAN single point (28 atoms, 32 k-points): 17 s on 4 vCPUs (AMD EPYC).", "Our DFT code, r²SCAN single point, 60 runs: from 9 s (28 atoms, 32 k-points) to 24 s (56 atoms, 16 k-points) on 16 vCPUs, summing to 17 min.", "Our DFT code, r²SCAN DFPT permittivity and Born charges with their ground state (28 atoms, 32 k-points, further k-points of its own for the field's response): 26 s on 16 vCPUs (AMD EPYC).", "phonopy, phonon spectrum and thermal properties from given force constants (28 atoms): 7 s on 4 vCPUs (Intel Xeon).", "phonopy, phonon density of states from given force constants (28 atoms): 2 s on 4 vCPUs (AMD EPYC).", "phonopy, phonon dispersion from given force constants (28 atoms): 2 s on 4 vCPUs (AMD EPYC).", "Together these used 4.7 vCPU-hours."]}}